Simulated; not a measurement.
{"film": "amorphous In–Ga–Zn oxide (In:Ga:Zn = 5:1:6)", "defect": "an added O₂ molecule", "series": "O₂ molecules in amorphous In–Ga–Zn oxide (In:Ga:Zn = 5:1:6), from site to site", "method": "Plane-wave PAW DFT in our DFT code, at the one k-point (¼, ¼, ¼) and at the film's own fixed lattice. r²SCAN found the structures, with the middle of a smooth cutoff at 330 eV in the searches and then at 540 eV. HSE06, DD-PBE0 and HISS are single points at those structures, at 510 eV. DD-PBE0 has 1/ε∞ = 0.256 of exact exchange, by the film's calculated ε∞, and HISS is a double range-separated hybrid. An even number of electrons was relaxed without spin, and then tested for a lower magnetic state in r²SCAN, but not in the hybrids. \"HSE06, relaxed\" is no single point, but has each structure converged again in HSE06. At each charge DFT relaxed starting structures about the site. Where a first round of those gave a form of the wanted sort, with an even number of electrons, a learned potential proposed more. The lowest form of that sort was taken, which needn't be the lowest in the cell. Where hops were searched, it then settled, step by step, into any lower minimum that it reaches with its charge kept, either over less than 0.2 eV or, if that minimum is no hop away, by a way no higher than its lowest hop. The film wasn't annealed about it. The two added O stay bonded: as a molecule at 0, a superoxide at −1 and a peroxide at −2. Unlike other even forms, the molecule was relaxed with spin, as a triplet, and has to keep at least 1.4 of its spin of 2 on its own atoms. Two separate added O may lie lower, and so may the charge −4, as two oxide ions. The first starts lay within about 3.5 Å of the chosen O, and were followed wherever they relaxed to. No dispersion correction was added, which would lower a molecule's energy in the film. Its turning and rattling are treated as harmonic vibrations, which is crude in a wide void. A formation energy has the Fermi level at the same method's conduction edge, counts O from ½O₂ at rest, and has Kumagai and Oba's correction for a charge's images. A level (q/q′) is the Fermi level at which those charges' lowest forms tie. Unless they say otherwise, levels are counted from the same method's conduction edge in the perfect cell, with its atoms at rest, so a positive one is in the band. The valence edge is that cell's highest filled level, and a level under it means that the holes would rather be in the band. Two charges' forms may lie at different places, and what is calculated from both then includes the energy of that move. The edges are from a 2×2×2 mesh through Γ. Electrons that spread over more than a quarter of the atoms are the band's, and give no value. Atoms' charges and spins, lengths and harmonic wavenumbers are r²SCAN's, the last with all but the defect's own atoms held. A free energy adds the ideal gases, those atoms' modes and an O₂'s spin states, less the chosen O's three modes for each O of the film that those atoms include or replace, and no other change in the film's vibrations or edges. To see whether the glass itself had relaxed, each of r²SCAN's forms was undone and relaxed, which can miss a gain. A form one hop away wasn't, and may include one. It's the end of a hop that was recorded, and others may end lower. In, Ga and Zn count as bonded to O, F or N within 2.65, 2.35 and 2.5 Å, and to Cl within 0.35 more. Two anions are bonded within 2.1 Å, or 2.3 with Cl. A metal's count of O leaves out an added O₂. Its bond to O is broken or made if it passes that length by 0.15 Å on both sides. Coordinates are in Å from the middle of the defect's anions, or from the O that has most of a lone hole, as are a form's distances to the chosen site and to other forms. The film's change leaves out any atom that is added or taken out, with its bonds.", "film's_making": "The film is modelled by 7 cubic, periodic and stoichiometric cells of 162 atoms, with no surface and no hydrogen of their own. A learned potential cooled each from a melt, at 10 K/ps from 1,900 to 700 K, at no pressure. 1 more of this film's cells was dropped for beginning to crystallise. r²SCAN relaxed the cells to zero pressure, though a cube keeps a shear stress of about 1 GPa, and aged them: it put a vacancy (neutral, and +2) or a proton at each O, or a hydride beside each metal atom, relaxed, undid that and relaxed again, and kept any form that was over 0.04 eV lower with no O–O or metal–metal bond. A wider search can still find lower ones. A sputtered or ALD film isn't made so, and its structure may differ.", "known_errors": "At 30 sites of ten such defects in three compositions, r²SCAN's search was repeated with up to twice the starts and other random shakes. Of their 55 forms, 51 kept their energy within 0.05 eV. The other four differed by 0.3 to 0.5 eV (20 to 35% of r²SCAN's mean gap), two each way, so a search can miss a lower form. In cells four times as large, relaxed again in r²SCAN at the lower cutoff and with no new search, 55 formation energies moved by 0.13 eV, and 39 levels by 0.12 (root mean squares; both about 9% of that gap). Those of charged added O, of two holes and of two trapped electrons moved by up to 0.5. At the same structures, 16 r²SCAN levels differed in VASP by 0.04 eV, and 47 formation energies by 0.08 (root mean squares; 3 and 6% of that gap). From each method's conduction edge, 27 two-electron levels of added O, and of N, F or Cl in an O's place, lay on average 0.60 eV higher in r²SCAN than in the RPA with G₀W₀'s edge, and 0.42 higher in HSE06 (20 and 14% of G₀W₀'s gap). DD-PBE0's and HISS's differed from the RPA's by 2 and 4% of it (root mean squares).", "lab_check": "No energy or level of this defect in an amorphous film was compared with a measurement, so those and their trends with composition are unchecked. We found no sound measured energy of a peroxide of In, Ga or Zn. In crystals, the enthalpies of making Li₂O₂, SrO₂ and BaO₂ from their metals' oxides and O₂ were compared with measured ones, at 298 K and with r²SCAN's harmonic modes. HSE06's were too high by 0.29 eV for each added O (a root mean square; 49% of their size), which misses our bar of 0.2 eV, DD-PBE0's by 49%, HISS's by 41% and r²SCAN's by 27%. HSE06's changes between metals were off by 17% of the measured changes, within our bar of 50%. HSE06's gap of amorphous InGaZnO₄ is 21% under measured ones, and DD-PBE0's and HISS's are 8 to 9% over.", "cell": {"atoms": "In30 Ga6 Zn36 O90", "side_Å": 12.75, "film's_density_g/cm³": 6.14}, "site": "cell 4, site 74, an O that was chosen beside its cell's widest void", "cell's_gap_eV": {"r²SCAN": 1.13, "HSE06": 2.22, "DD-PBE0": 2.97, "HISS": 3.11, "HSE06, relaxed": 2.28}, "calculated_static_permittivity_in_the_correction": 13.6, "charges": [{"charge": "0", "starting_structures": "37, of which 4 shared their charge with a band, or had another spin on the molecule", "it_is": "a triplet O₂ molecule", "bonds": ["O–O at 1.232 Å"], "its_anions": [{"atom": "O", "its_metals_(and_how_many_O_each_has)": "none", "Bader_charge_e": -0.2, "spin": 0.73}, {"atom": "O", "its_metals_(and_how_many_O_each_has)": "Zn at 2.32 Å (4 O)", "Bader_charge_e": -0.1, "spin": 0.86}], "from_the_chosen_site_Å": 2.61, "film's_change": {"furthest_move": "O by 0.31 Å", "bonds_broken": "1 Zn–O"}, "atoms_within_3.5_Å_xyz": "O 0.17 0.34 -0.49; O -0.17 -0.34 0.49; Zn -1.70 -2.00 -0.04; O 2.58 0.27 0.95; O -2.75 -0.29 0.15; O 0.90 -2.63 0.13; O -1.17 -1.69 -1.94; Zn 2.17 1.84 -0.10; O -0.47 0.78 2.71; Ga -1.09 -0.04 -2.78; Zn 1.43 0.25 2.67; In 2.62 -1.59 -0.04; O -1.62 1.66 -2.16; O -1.86 2.52 0.70; In -0.41 3.02 -1.02; O 1.51 2.16 -1.86; In -2.52 0.79 2.01; Zn -0.30 2.59 2.06; O 0.87 3.17 0.66; O 2.73 -0.83 -1.95", "its_own_atoms'_wavenumbers_cm⁻¹": [1369, 285, 215, 210, 170, 131], "formation_energy_eV": {"r²SCAN": 0.72, "HSE06": 1.33, "DD-PBE0": 1.32, "HISS": 1.29, "HSE06, relaxed": 1.27}, "to_add_for_a_free_energy_eV": {"against": "0.2 bar of O₂", "100 °C": 0.66, "250 °C": 0.91}}, {"charge": "−1", "starting_structures": "15", "it_is": "a superoxide ion", "bonds": ["O–O at 1.330 Å"], "its_anions": [{"atom": "O", "its_metals_(and_how_many_O_each_has)": "Ga at 2.20 Å (4 O)", "Bader_charge_e": -0.48, "spin": 0.37}, {"atom": "O", "its_metals_(and_how_many_O_each_has)": "Zn at 2.13 Å (4 O)", "Bader_charge_e": -0.36, "spin": 0.51}], "from_the_chosen_site_Å": 2.68, "film's_change": {"furthest_move": "O by 0.54 Å", "move_over_0.5_Å": "1 O", "bonds_broken": "1 Zn–O"}, "atoms_within_3.5_Å_xyz": "O 0.08 0.41 -0.52; O -0.08 -0.41 0.52; Zn -1.63 -1.84 0.20; Ga -1.07 0.05 -2.36; O -1.18 -1.71 -1.74; Zn 2.05 1.87 0.12; O 2.56 0.35 1.18; O -2.82 -0.18 0.34; In 2.50 -1.49 0.23; O 0.95 -2.75 0.41; Zn 1.31 0.33 2.81; O -0.56 0.86 2.98; O -1.71 1.81 -1.95; O 1.51 2.29 -1.67; In -0.47 3.10 -0.79; O 2.66 -0.82 -1.72; O -1.93 2.61 0.94; O 0.80 3.24 0.89; In -2.57 0.86 2.21", "its_own_atoms'_wavenumbers_cm⁻¹": [1128, 410, 283, 231, 197, 172], "highest_filled_Kohn–Sham_level,_where_it's_over_the_valence_edge_and_lies_at_the_defect,_from_the_conduction_edge_eV": {"r²SCAN": -0.45, "HSE06": -1.66, "DD-PBE0": -2.42, "HISS": -2.68, "HSE06, relaxed": -1.57}, "formation_energy_eV": {"r²SCAN": 0.38, "HSE06": 0.58, "DD-PBE0": 0.23, "HISS": -0.03, "HSE06, relaxed": 0.53}, "of_which_the_images'_correction_in_r²SCAN_eV": 0.1, "to_add_for_a_free_energy_eV": {"against": "0.2 bar of O₂", "100 °C": 0.7}}, {"charge": "−2", "starting_structures": "49", "it_is": "a peroxide ion", "bonds": ["O–O at 1.479 Å"], "its_anions": [{"atom": "O", "its_metals_(and_how_many_O_each_has)": "Zn at 2.10 Å (3 O), Zn at 2.10 Å (4 O), In at 2.20 Å (4 O)", "Bader_charge_e": -0.75}, {"atom": "O", "its_metals_(and_how_many_O_each_has)": "Zn at 2.09 Å (4 O), In at 2.31 Å (5 O)", "Bader_charge_e": -0.69}], "from_the_chosen_site_Å": 3.26, "film's_change": {"furthest_move": "O by 1.69 Å", "move_over_0.5_Å": "4 O, 2 In and 1 Zn", "bonds_broken": "1 In–O and 2 Zn–O", "bonds_made": "2 In–O and 2 Zn–O"}, "its_own_atoms'_wavenumbers_cm⁻¹": [865, 462, 411, 349, 285, 207], "highest_filled_Kohn–Sham_level,_where_it's_over_the_valence_edge_and_lies_at_the_defect,_from_the_conduction_edge_eV": {"r²SCAN": -0.64}, "formation_energy_eV": {"r²SCAN": 0.04, "HSE06": 0.18, "DD-PBE0": -0.49, "HISS": -0.74}, "of_which_the_images'_correction_in_r²SCAN_eV": 0.35, "to_add_for_a_free_energy_eV": {"against": "0.2 bar of O₂"}}], "between_the_charges'_forms_in_r²SCAN_Å": {"0 and −1": 0.2, "0 and −2": 0.8, "−1 and −2": 0.9}, "levels_from_the_conduction_edge_eV": {"(0/−2)": {"r²SCAN": -0.34, "HSE06": -0.57, "DD-PBE0": -0.9, "HISS": -1.02}, "(0/−1)": {"r²SCAN": -0.34, "HSE06": -0.75, "DD-PBE0": -1.09, "HISS": -1.32, "HSE06, relaxed": -0.74}, "(−1/−2)": {"r²SCAN": -0.34, "HSE06": -0.39, "DD-PBE0": -0.72, "HISS": -0.71}}, "correlation_energy_U,_the_second_electron's_level_less_the_first's_eV": {"r²SCAN": 0.0, "HSE06": 0.35, "DD-PBE0": 0.37, "HISS": 0.6}, "stablest_of_these_charges_at_the_conduction_edge,_before_any_hop": {"r²SCAN": "−2", "HSE06": "−2", "DD-PBE0": "−2", "HISS": "−2"}, "those_methods_agree_on_it": true, "notes": ["At charge −2, relaxing in HSE06 led to another structure, with a move of 1.0 Å, so that has no value.", "At charge −2, the film doesn't go back once the defect is undone, but in r²SCAN stays 0.18 eV over where it began."], "note_on_the_runs": "A run of rough relaxations has up to four, with the time of all and the steps of the longest.", "run_times": ["rough r²SCAN relaxations of a search, in our DFT code, 10 runs (164 atoms): 231 to 2,858 s each on 8 vCPUs (AMD EPYC, Intel Xeon).", "rough r²SCAN relaxations of a search, in our DFT code, 32 runs (162 to 164 atoms): 60 to 1,815 s each on 4 vCPUs (AMD EPYC, Intel Xeon).", "relaxations with a learned potential, and not DFT, 2 runs (164 atoms): 7 to 8 s each on one shared H100.", "r²SCAN relaxation and single point, in our DFT code (164 atoms): 649 s on 16 vCPUs (Intel Xeon).", "single points in HSE06, DD-PBE0, HISS, with the search for lower states, in our DFT code, 3 runs (164 atoms): 44 to 303 s each on one H100.", "HSE06 relaxation and single point, in our DFT code, 3 runs (164 atoms): 25 to 119 s each on one H100.", "r²SCAN force constants by finite differences, in our DFT code, 4 runs (162 to 164 atoms): 167 to 977 s each on 8 vCPUs (AMD EPYC, Intel Xeon).", "r²SCAN relaxation and single point, in our DFT code, 3 runs (162 to 164 atoms): 245 to 379 s each on 8 vCPUs (AMD EPYC, Intel Xeon).", "the molecule O₂ in each method, in our DFT code (2 atoms): 66 s on one H200.", "rough r²SCAN relaxations of a search, in our DFT code (162 atoms): 12 s on one H200.", "r²SCAN relaxation and single point, in our DFT code (162 atoms): 12 s on one H200.", "single points in HSE06, DD-PBE0, HISS, with the search for lower states, in our DFT code (162 atoms): 39 s on one H200.", "HSE06 relaxation and single point, in our DFT code (162 atoms): 19 s on one H200.", "single points in r²SCAN, HSE06, DD-PBE0, HISS, with the search for lower states, in our DFT code (162 atoms): 144 s on one H200.", "single points in HSE06, with the search for lower states, in our DFT code (162 atoms): 42 s on one H200."]}